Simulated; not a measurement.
{"formula": "CuZn2F6", "space_group": "P4_2/mnm", "property": "band gap and magnetic moments under pressure", "method": {"name": "r²SCAN, from cells of slightly less and more volume with the shape and atoms relaxed, at 0 K", "program": "dft", "known_error": "In our tests of r²SCAN on nine mostly stiff crystals without moments, the gap's dE/d ln V was on average 1.0 eV from the measured one and its dE/dP 7 meV per GPa, though a soft crystal's error per GPa can be many times that, and those tests say nothing of a magnet's slopes."}, "notes": ["The remaining notes are on the crystal's structure and ground state.", "r²SCAN can choose the wrong magnetic order, or give one to a crystal that really has none."], "caution": "Some of these results are doubtful; see the notes after them.", "structure": {"cell": {"a": 4.616, "c": 9.605}, "sites": [["Cu", "2a", 0, 0, 0], ["Zn", "4e", 0, 0, 0.3324], ["F", "4f", 0.2939, 0.2939, 0], ["F", "8j", 0.3005, 0.3005, 0.3315]], "relaxed_in": "r²SCAN", "starting_structure": "a calculated one from the Alexandria database"}, "values": {"gap_slope_with_pressure_meV_per_GPa": 2.8, "gap_slope_with_log_volume_eV": -0.34, "least_direct_gap_slope_with_log_volume_eV": -0.35, "log_moment_slope_with_log_volume": 0.02, "hydrostatic_bulk_modulus_GPa": 122}, "ground_state": {"method": "r²SCAN", "program": "dft", "energy_above_hull_meV_per_atom": 20, "band_gap_eV": 1.11, "magnetic_order": "antiferromagnetic"}, "notes_on_the_results": {"notes": ["With 2% less and more volume (steps of 0.02 in ln V), and the shape and atoms relaxed, in the same magnetic order, the pressure changes by +2.55 and −2.33 GPa, which is a bulk modulus of 122 GPa. Each 1% of volume changes a by 0.37% and c by 0.25%.", "The r²SCAN gap changes by +7 meV when squeezed and by −7 meV when stretched, so dE/d ln V is −0.34 eV and dE/dP is 2.8 meV per GPa.", "The gap stays direct, so the least direct gap has nearly the same slope.", "The integral of the spin density's size, which is 0.12 μB per atom, changes by −0.04% when squeezed and by +0.04% when stretched, so d ln m/d ln V is 0.02.", "In this method a strain lowers the structure's energy, so it is mechanically unstable, and these results are for it with its symmetry kept.", "A slope of under 1 eV in the volume is within the method's error, so even its sign is unsure.", "The remaining notes are on the crystal's structure and ground state.", "Without a U, the gap in r²SCAN of a compound with moments on an open d shell can be several times too narrow."]}, "run_times": {"this_property": ["r²SCAN relaxation in a fixed cell, 6 runs (36 atoms, 90 k-points, spin-polarised): from 40 s (1 step) to 71 s (4 steps) on 16 vCPUs (AMD EPYC), summing to 5.1 min.", "r²SCAN single point with band energies, 3 runs (36 atoms, 90 k-points, bands at 51 k-points, spin-polarised): 56 to 60 s each on 16 vCPUs (AMD EPYC), summing to 2.9 min.", "Together these used 2.1 vCPU-hours."]}}